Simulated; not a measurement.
{"formula": "SrMg4Zn", "space_group": "Pmma", "property": "relaxed structure and formation energy", "method": {"name": "r²SCAN", "program": "dft", "known_error": "On alloys and other crystals with few anions or none in our tests, it missed measured formation enthalpies by 0.05 eV per atom and volumes by 1.5% on average. Its competing phases and elements may have used any of our builds. Put on one zero, their energies agreed within 0.13 meV per atom in nine of ten, but about one magnetic run in fifty ended in another state."}, "notes": ["A learned potential took the relaxation's first steps, and DFT finished it. No distortion of lower symmetry was looked for, except any that an order of spins or orbitals brings, so the crystal may be unstable against one.", "The hull is built from a list of measured and predicted phases of these elements, in the same method. Most of those were relaxed by a learned potential and then loosely by DFT, which in a few left the potential's cell as it was.", "The states at the Fermi level are averaged over about 0.1 eV.", "A label such as Mg1 counts that element's sites, in the structure's order.", "The formation energy is relative to fcc Sr (ferromagnetic in r²SCAN, unlike the real metal; the moments lower that metal by about 8 meV per Sr atom), hcp Mg and hcp Zn.", "Our list of phases has no other structure of this formula, so none was compared."], "structure": {"cell": {"a": 8.568, "b": 4.479, "c": 7.977}, "sites": [["Sr", "2e", 0.25, 0, 0.3949], ["Mg", "2a", 0, 0, 0], ["Mg", "2f", 0.25, 0.5, 0.0422], ["Mg", "4j", 0.0643, 0.5, 0.706], ["Zn", "2e", 0.25, 0, 0.7969]], "relaxed_in": "r²SCAN", "before_relaxation": {"source": "a calculated one from the Alexandria database", "space_group": "Pmma", "cell": {"a": 8.728, "b": 4.436, "c": 7.993}, "sites": [["Sr", "2e", 0.25, 0, 0.3937], ["Mg", "2a", 0, 0, 0], ["Mg", "2f", 0.25, 0.5, 0.0442], ["Mg", "4j", 0.0624, 0.5, 0.7048], ["Zn", "2e", 0.25, 0, 0.797]]}}, "values": {"formation_energy_eV_per_atom": -0.106, "energy_above_hull_meV_per_atom": 9, "cohesive_energy_eV_per_atom": 1.79, "band_gap_eV": 0.0, "states_at_fermi_level_per_eV_per_atom": 0.45, "unenhanced_sommerfeld_coefficient_mJ_per_K2_per_mol_of_atoms": 1.05, "density_g_per_cm3": 2.71, "volume_Å3_per_atom": 25.51, "magnetic_order": "none", "dimensions_of_bonding": 3, "is_polar": false, "nearest_neighbours_Å": {"Mg–Zn": 2.69, "Sr–Zn": 3.21}, "neighbours": {"Sr": "1 Zn at 3.21 Å and 12 Mg at 3.59 to 3.81 Å", "Mg1": "2 Zn at 2.69 Å (180° apart), 8 Mg (4 at 3.12 and 4 at 3.29 Å) and 2 Sr at 3.81 Å", "Mg2": "2 Zn at 2.97 Å, 8 Mg (6 at 3.12 and 2 at 3.36 Å) and 2 Sr at 3.60 Å [distorted cuboctahedron]", "Mg3": "2 Zn at 2.84 Å, 6 Mg at 3.12 to 3.47 Å and 4 Sr (2 at 3.59 and 2 at 3.70 Å)", "Zn": "8 Mg (2 at 2.69, 4 at 2.84 and 2 at 2.97 Å) and 1 Sr at 3.21 Å"}, "lowest_mixture_of_other_formulas": [{"formula": "SrMg9Zn2", "space_group": "I4_1/amd", "share_of_atoms": 0.453, "formation_energy_eV_per_atom": -0.096, "structure_is_from": "Alexandria"}, {"formula": "SrMg2Zn", "space_group": "Cmcm", "share_of_atoms": 0.365, "formation_energy_eV_per_atom": -0.156, "structure_is_from": "Alexandria"}, {"formula": "Sr6Mg23", "space_group": "Fm-3m", "share_of_atoms": 0.182, "formation_energy_eV_per_atom": -0.082, "structure_is_from": "the Materials Project"}], "energy_above_that_mixture_meV_per_atom": 9}, "notes_on_the_results": {"notes": ["The relaxed crystal is itself among the listed phases, one from Alexandria.", "No moments survive from a start with parallel spins."]}, "run_times": {"relaxation_and_ground_state": ["The learned potential PET-MAD, first guess at the structure, which DFT may not use (12 atoms): 16 s on 4 vCPUs (AMD EPYC).", "r²SCAN single point, 3 runs (12 atoms): from 7 s (108 k-points, light settings) to 24 s (108 k-points, spin-polarised, light settings) on 4 vCPUs, summing to 47 s.", "r²SCAN single point (12 atoms, 300 k-points): 8 s on 16 vCPUs (AMD EPYC).", "r²SCAN relaxation (12 atoms, 144 k-points, 4 steps): 15 s on 4 vCPUs (AMD EPYC 9R45).", "r²SCAN single point with band energies (12 atoms, 160 k-points, bands at 156 k-points): 2.5 min on 4 vCPUs (AMD EPYC 7R43).", "Together these used 17 vCPU-minutes."]}}